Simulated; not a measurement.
{"formula": "NpSi3", "space_group": "Pm-3m", "property": "altermagnetism and spin splitting", "method": {"name": "r²SCAN", "program": "dft", "known_error": "Its classing of a given order agreed with a second analysis for all 137 antiferromagnets in our tests, so it is as sure as the calculated order and structure."}, "notes": ["These values belong to the calculated collinear order, which may well not be the real one, and another order would have others.", "The values leave out spin–orbit coupling.", "The remaining notes are on the crystal's structure and ground state.", "A partly filled 5f shell has several states in r²SCAN, and a calculation can end in one that is up to 0.1 eV per atom above the lowest, with another gap and another ranking of the magnetic orders. In our tests, r²SCAN's volumes for metals with moments on uranium, plutonium or americium ran from 6% too small to 15% too large.", "The moments on neptunium are the spins alone, without the orbital moment, which opposes the spin and is usually as large or larger. The real moments on neptunium, and their order, may be quite different, and in many such metals they vanish.", "DFT can miss strong correlation in the 5f bands of neptunium, so the real states at the Fermi level may be quite different.", "r²SCAN can give a metal moments that are too large, or that the real one lacks, and can choose the wrong order."], "caution": "The crystal's structure or ground state is in some doubt; see the notes after the results.", "structure": {"cell": {"a": 4.015}, "sites": [["Np", "1a", 0, 0, 0], ["Si", "3c", 0, 0.5, 0.5]], "relaxed_in": "r²SCAN", "starting_structure": "a calculated one from the Materials Project"}, "values": {"is_altermagnet": false, "largest_spin_moment_within_a_sphere_μB": 3.07}, "ground_state": {"method": "r²SCAN", "program": "dft", "energy_above_hull_meV_per_atom": 113, "magnetic_order": "antiferromagnetic", "kind_of_order_is_decided_in_this_method": false}, "notes_on_the_results": {"notes": ["In the calculated order, spins are opposed in 2/3 of the Np–Np pairs at 4.01 Å and in 2/3 at 5.68 Å. The real crystal's pattern can be another.", "It isn't an altermagnet, since a translation takes one spin's atoms to the other's, which makes the two spins' bands the same at every k-point. None of the orders that were searched is one.", "The remaining notes are on the crystal's structure and ground state.", "In its magnetic order, a distortion strains the crystal by up to 2.0%, which is averaged out in the structure that is given.", "Its orders lie further apart than couplings of spins could put them, mostly by their fillings of the 5f orbitals, so the order is in doubt."]}}